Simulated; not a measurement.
{"material": "amorphous W₅₈B₂₇Ta₁₅", "nominal_atomic_percent": {"B": 27.0, "Ta": 15.0, "W": 58.0}, "how_its_cells_were_made": "The learned potential PET-MAD-S 1.6 cooled 6 melts of about 100 atoms (starting temperature 4500 K) at 120 K/ps, with its pressure corrected to DFT's, to 45% of their starting temperature, and then to 300 K in a few ps. VASP, in r²SCAN at one k-point, without spin, then relaxed each glass's atoms and volume at 0 K. So fast a quench leaves more disorder than a real glass has, and the composition may really crystallise or unmix.", "cell": "Number 6 of 6. One cell's values scatter about the glass's.", "atoms_in_the_cell": {"B": 27, "Ta": 15, "W": 58}, "structure": {"method": "A learned potential's quench, relaxed in r²SCAN by VASP.", "cubic_cell_side_angstrom": 11.157, "positions_angstrom": {"B": [[6.41, 4.87, 8.42], [7.5, 9.06, 7.35], [8.34, 10.7, 1.91], [3.09, 4.75, 1.71], [9.07, 7.39, 8.01], [7.44, 6.68, 10.99], [0.81, 8.32, 6.31], [7.15, 10.69, 0.55], [10.63, 6.42, 3.19], [3.73, 10.96, 5.55], [0.43, 2.81, 2.01], [3.16, 0.92, 0.55], [4.68, 2.29, 3.47], [3.53, 1.33, 4.48], [8.23, 0.48, 9.32], [9.85, 0.32, 8.74], [6.22, 6.77, 4.28], [8.78, 3.86, 2.59], [4.88, 5.2, 1.38], [4.37, 10.02, 9.21], [6.65, 1.26, 8.96], [0.77, 9.65, 0.47], [10.62, 10.51, 4.56], [4.31, 9.18, 1.54], [4.83, 9.84, 4.69], [1.98, 5.94, 8.56], [0.62, 5.32, 7.31]], "Ta": [[9.02, 5.1, 7.5], [2.47, 9.54, 7.87], [5.81, 0.75, 5.03], [9.62, 0.2, 11.06], [8.86, 8.24, 3.38], [3.93, 0.13, 2.52], [0.14, 4.62, 9.46], [2.15, 1.48, 6.38], [8.44, 8.71, 0.5], [9.71, 9.05, 6.24], [0.78, 5.22, 1.22], [2.0, 2.91, 0.17], [10.63, 0.45, 6.65], [8.18, 5.53, 3.9], [5.15, 0.42, 10.9]], "W": [[5.21, 9.65, 7.09], [1.09, 0.7, 1.3], [5.14, 3.11, 9.61], [11.04, 1.69, 4.17], [11.03, 7.74, 1.43], [5.48, 5.71, 10.49], [10.74, 4.21, 3.56], [1.69, 11.13, 4.04], [4.32, 3.11, 5.68], [0.33, 1.79, 9.28], [11.1, 3.24, 6.77], [3.95, 7.6, 9.14], [4.7, 4.99, 3.56], [6.7, 2.89, 7.33], [6.92, 7.19, 8.71], [7.87, 0.17, 7.09], [6.53, 1.21, 2.23], [6.83, 3.11, 4.01], [10.02, 3.29, 0.36], [10.49, 10.27, 2.35], [5.71, 8.54, 11.12], [2.73, 0.9, 9.5], [2.59, 3.3, 8.34], [7.47, 1.91, 10.95], [2.1, 9.07, 2.22], [3.49, 7.01, 1.1], [0.35, 8.46, 4.17], [2.94, 5.13, 10.38], [9.07, 2.39, 8.61], [1.98, 4.41, 5.48], [8.52, 0.08, 4.23], [10.7, 6.24, 5.43], [7.91, 7.08, 6.09], [4.73, 0.93, 7.79], [8.75, 2.54, 5.61], [4.88, 7.36, 6.05], [2.99, 9.78, 10.97], [4.49, 7.99, 3.46], [6.35, 9.76, 2.52], [6.95, 9.21, 5.12], [9.2, 9.38, 8.96], [9.62, 6.73, 10.13], [4.57, 2.97, 1.17], [0.12, 7.39, 8.13], [2.35, 6.74, 6.52], [2.77, 8.99, 5.13], [2.42, 3.05, 3.22], [6.98, 4.12, 1.33], [0.51, 10.26, 9.51], [6.29, 5.08, 5.96], [6.45, 6.84, 1.94], [1.99, 6.23, 3.45], [4.26, 5.24, 7.74], [7.97, 4.54, 10.0], [9.23, 1.81, 2.29], [1.43, 7.59, 10.37], [6.69, 10.04, 9.29], [9.06, 5.91, 1.41]]}}, "density": {"method": "The volume that VASP's r²SCAN gave after the learned potential's quench.", "known_error": "Against 31 measured amorphous metals it was 3% high on average, and its root-mean-square error in a change was 9%.", "g_per_cm3": 16.3}, "resistivity": {"method": "Calculated by the Kubo–Greenwood formula, in r²SCAN without spin, by our plane-wave PAW DFT code, at 500 eV on a shifted 3×3×3 mesh. The formula's delta function is broadened to a half-width of 0.1 eV at 1/e of its height. The conductivity is averaged over the axes. The structure is VASP's relaxed one, with no thermal motion, so the temperature enters only by the Fermi function. Spin–orbit coupling, localisation beyond the cell, and a real sample's impurities, voids and surfaces are left out.", "known_error": "It narrowly missed our bar on 93 measured amorphous metals with under 40% of Mn, Fe and Co. It was about 10% low on average, and the root-mean-square error of the logarithm was 26% (32% among films), against 53% for one constant. By a split made afterwards, the 71 that are based on transition metals give 21% against 28%, with 83% of clearly different pairs in the right order, where our bar is 85%. All ten that measure over 300 µΩ cm came out at 0.4 to 0.7 of that. Only one of the 93 held nitrogen, and none was a boride or phosphide of an early transition metal.", "cautions": ["Some of these results are doubtful; see the notes after them."], "at_300_k_microohm_cm": 171.0, "at_other_broadenings_microohm_cm": {"0.05 eV": 202.0, "0.2 eV": 162.0, "0.4 eV": 157.0}, "notes_on_the_results": {"cautions": ["In this cell, the program found no broadening at which the conductivity is level at 300 K.", "Among the checked alloys that were calculated at 100 to 200 µΩ cm, one constant did as well as this method (22%), so a small difference from another such alloy may not be real."]}}, "density_of_states": {"method": "Our sums over the same levels, in r²SCAN without spin, by our plane-wave PAW DFT code, each broadened by exp(−x²/s²) with s = 0.15 eV, and counting both spins.", "known_error": "It wasn't checked against measurements. A measured Sommerfeld coefficient is larger than the bare one, by the electrons' coupling to vibrations and spins.", "at_the_fermi_level_per_ev_and_atom": 0.45}, "run_times": ["r²SCAN ground state and Kubo–Greenwood sums in our DFT code (100 atoms): 187 s on 16 vCPUs (AMD EPYC)."]}